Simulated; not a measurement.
{"formula": "Y2ScAuO", "space_group": "P4/mmm", "property": "Mössbauer parameters", "of": {"nucleus": "197Au"}, "method": {"name": "r²SCAN", "program": "dft", "known_error": "Those of linear gold(I) were 11 to 38% too small, and those of square-planar gold(III) up to 1.9 mm/s off, most of all where the measured one is near zero. These runs use the DFT code's usual PAW data, as the ground state did."}, "notes": ["The hyperfine field rests on the calculated magnetic order, leaves out its orbital and dipolar parts, which can be as large, and isn't given as a value. It has hardly been tested at this nucleus, and may be several times off.", "Spin–orbit coupling is left out, which can move the gradients at and beside Au. In our tests it moved some heavy elements' by next to nothing, and Bi's in Bi₂Se₃ by over half.", "The gradients are those of the magnetic state, whose order, uneven filling of the orbitals or slight distortion can give a site a gradient or an asymmetry that the structure's symmetry forbids.", "The line was fitted to shifts from −1.47 to +2.45 mm/s, so one outside that range may be further off."], "caution": "The crystal's structure or ground state is in some doubt; see the notes after the results.", "values": {"sites": {"Au": {"isomer_shift_mm_per_s": null, "quadrupole_splitting_mm_per_s": 0.79, "Vzz_1e21_V_per_m2": 7.42, "asymmetry": 0, "Vzz_axis": "along c", "contact_hyperfine_field_T": null}}}, "structure": {"cell": {"a": 4.719, "c": 4.343}, "sites": [["Y", "2e", 0, 0.5, 0.5], ["Sc", "1a", 0, 0, 0], ["Au", "1c", 0.5, 0.5, 0], ["O", "1b", 0, 0, 0.5]], "relaxed_in": "r²SCAN", "starting_structure": "a calculated one from the Alexandria database"}, "ground_state": {"method": "r²SCAN", "program": "dft", "energy_above_hull_meV_per_atom": 107, "magnetic_order": "ferromagnetic", "kind_of_order_is_decided_in_this_method": false}, "notes_on_the_results": {"notes": ["The parameters are for atoms at rest. Velocities are for the γ ray of 77.3 keV. The splitting has the sign of eQVzz, for the ground level's tabulated quadrupole moment Q of +547 mb (Stone, IAEA, INDC(NDS)-0833, 2021).", "At Au the isomer shift comes out as +4.19 mm/s.", "At Au the calculation gives a contact hyperfine field of −8.2 T, counted as positive along the crystal's net spin moment.", "By Löwdin's projections in the DFT code, Au's d orbitals hold 9.53 electrons, and dxy + dx²−y² − (dxz + dyz)/2 − dz² is −0.01, with z along the axis of Vzz. These counts move charge from anions to cations, so they compare only between sites with like neighbours, and to about 0.03 electron. A positive imbalance makes Vzz more positive, but uneven p orbitals, which aren't counted, often outweigh it.", "The isomer shift is against a source in Pt, from the density at the nucleus by a straight line that is fitted to the measured shifts of 12 sites. It misses those by nearly a fifth of their range, so the shift isn't given as a value.", "The remaining notes are on the crystal's structure and ground state.", "DFT often gives a metal weak moments that the real one lacks, so this one's may not be real."]}, "run_times": {"this_property": ["r²SCAN single point with electric field gradients (5 atoms, 4,056 k-points, spin-polarised): 5.0 min on 4 vCPUs (Intel Xeon).", "r²SCAN single point with electric field gradients on a coarser k-mesh as a check (5 atoms, 1,936 k-points, spin-polarised): 2.0 min on 4 vCPUs (Intel Xeon).", "r²SCAN single point (5 atoms, 896 k-points, spin-polarised): 52 s on 4 vCPUs (Intel Xeon).", "Together these used 31 vCPU-minutes."]}}